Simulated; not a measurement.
{"formula": "KCl", "space_group": "Fm-3m", "property": "the optical frequencies, with the atoms that move in each", "method": {"name": "lattice dynamics at Γ, starting from the crystal as relaxed in BEEF-vdW", "program": "VASP 6.6.1", "run_in": "BEEF-vdW", "as_run": ["VASP calculated the vibrations at Γ from displacements in BEEF-vdW, for the relaxed crystal."], "in_general": "The harmonic frequencies at the zone centre of the primitive cell are calculated in the ground state's own method and magnetic order, for a metal or an insulator. They leave out the longitudinal shift, anharmonicity and the rest of the zone, so they can't show that a crystal is stable. Against 15 or more crystals' measurements, r²SCAN's and HSE06's highest frequency was typically 2 or 3% off, more if soft. Our DFT code gives the force constants, or VASP the forces on displaced atoms, from which our own scripts take them. The scripts impose the crystal's symmetry and the acoustic sum rule, and find the modes."}, "notes": ["VASP calculated the vibrations at Γ from displacements in BEEF-vdW, for the relaxed crystal."], "values": {"lowest_optical_vibration_at_Γ_in_cm⁻¹": 130, "highest_vibration_at_Γ_without_the_longitudinal_shift_in_cm⁻¹": 130}, "structure": {"cell": {"a": 6.436}, "sites": [["K", "4a", 0, 0, 0], ["Cl", "4b", 0.5, 0.5, 0.5]], "relaxed_in": "BEEF-vdW", "starting_structure": "a measured one from the Crystallography Open Database"}, "notes_on_the_results": {"notes": ["Optical vibrations at Γ in cm⁻¹: 130 (×3). Its kinetic energy is 52% Cl and 48% K. In a polar crystal these are the transverse frequencies.", "Each element's frequency in cm⁻¹, if one of its atoms moved in every primitive cell, all in step, with the other atoms held, as a root mean square over sites and directions: K 90 and Cl 94. The root mean square of all the frequencies at Γ, with the three acoustic ones as zero, is 92 cm⁻¹."]}, "run_times": {"this_calculation": ["VASP, BEEF-vdW forces in one displaced cell for Γ phonons, 2 runs (2 atoms, 5×5×5 k-mesh): 23 to 26 s each on 16 vCPUs (AMD EPYC)."]}}